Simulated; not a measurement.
{"formula": "MgCdTe2", "space_group": "P3m1", "property": "lattice thermal conductivity", "of": {"temperature_K": 300}, "method": {"name": "the phonons' Boltzmann equation with three-phonon, four-phonon and isotope scattering, and wave-like tunnelling between branches, on forces from r²SCAN+rVV10", "program": "The DFT code, phono3py 4.13 and FourPhonon 1.3, with our own scripts for the force constants", "known_error": "In our test of r²SCAN near 300 K on 44 crystals that are bonded in three dimensions, it lay typically 13% above single crystals' measured values and 50% above polycrystals', and one in ten was off by a factor of 2."}, "notes": ["Mg and Cd are ordered here on sites with like surroundings, over which a real sample may mix them at random. The conductivity is the ordered model's. Scattering by disorder is left out, so the disordered alloy's may be several times lower, above all where it mixes unlike masses.", "The conductivity is a mean over directions, for the perfect lattice as it is at 0 K, whether or not that survives to this temperature.", "The force constants were fitted to the forces in 150 randomly displaced supercells, with Born charges found by perturbation theory with r²SCAN.", "The strongest bonds set the cubic forces' share, which says little of a loosely held atom.", "The carriers' medians are weighted by the heat that each mode carries, and that of the free path needn't be the product of the other two. These medians follow whichever modes still carry the heat, so more scattering can raise them.", "Branches are counted from the lowest at each wavevector.", "The phonons' mesh has 3,971 wavevectors, and a listed mode's share of the heat is that of all its equivalent wavevectors together. The modes nearest Γ also stand for the longer waves that the mesh misses, so their shares, and those of the lowest frequencies, depend on the mesh. The four-phonon rates are sampled at random, so the lifetime and share of a mode that is scattered mostly that way can be far off.", "Tunnelling between branches is in the conductivity, and is left out of the shares of the heat and of the medians.", "The grains' walls are taken to scatter every phonon. The values by axis within one grain have the bulk crystal's tunnelling.", "An element's sites are numbered in the order in which the structure lists them.", "Wavevectors q are in the reciprocal axes of the conventional cell.", "The values leave out spin–orbit coupling.", "The remaining notes are on the crystal's structure and ground state.", "The gap in r²SCAN+rVV10 is typically 20 to 30% too narrow, by our tests.", "With spin–orbit coupling a gap in r²SCAN+rVV10 is usually too narrow, so it needn't be nearer the real one than the gap without."], "values": {"conductivity_W_per_m_K": 5.6, "conductivity_by_axis_W_per_m_K": {"a": 5.8, "b": 5.8, "c": 5.0}, "isotopically_pure_conductivity_W_per_m_K": 5.7, "conductivity_in_100_nm_grains_W_per_m_K": 2.8, "conductivity_by_axis_within_one_100_nm_grain_W_per_m_K": {"a": 3.1, "b": 3.1, "c": 2.2}, "frequency_below_which_heat_is_carried_in_100_nm_grains_cm-1": {"50%": 42, "90%": 78}, "percent_of_heat_by_the_lowest_three_branches_in_100_nm_grains": 60, "lattice_thermal_diffusivity_mm2_per_s": 4.7, "isochoric_heat_capacity_MJ_per_m3_K": 1.17, "heat_carriers": {"median_free_path_nm": 89, "median_speed_km_per_s": 1.5, "median_lifetime_ps": 50, "percent_of_heat_capacity_that_carries_half_the_heat": 1.3}, "frequency_below_which_heat_is_carried_cm-1": {"50%": 28, "90%": 62}, "percent_of_heat_by_frequency_cm-1": {"0 to 10": 10, "10 to 20": 23, "20 to 30": 20, "30 to 40": 14, "40 to 50": 11, "50 to 60": 10, "60 to 70": 5, "70 to 80": 2, "over 80": 5}, "percent_of_heat_by_branch": {"1": 22, "2": 30, "3": 22, "4": 10, "5": 13, "6": 1, "7 to 12": 1}, "modes_that_carry_the_most_heat": [{"branch": 3, "at": "q = (1/19, 0, 0)", "equivalent_wavevectors": 6, "frequency_cm-1": 15, "speed_km_per_s": 3.4, "lifetime_ps": 250, "percent_of_heat": 4.5}, {"branch": 2, "at": "q = (1/19, 0, 0)", "equivalent_wavevectors": 6, "frequency_cm-1": 7, "speed_km_per_s": 1.7, "lifetime_ps": 720, "percent_of_heat": 3.2}, {"branch": 3, "at": "q = (0, 1/19, 1/11)", "equivalent_wavevectors": 6, "frequency_cm-1": 21, "speed_km_per_s": 3.3, "lifetime_ps": 180, "percent_of_heat": 2.6}, {"branch": 1, "at": "q = (1/19, 0, 0)", "equivalent_wavevectors": 6, "frequency_cm-1": 7, "speed_km_per_s": 1.5, "lifetime_ps": 730, "percent_of_heat": 2.6}, {"branch": 2, "at": "q = (0, 1/19, 1/11)", "equivalent_wavevectors": 6, "frequency_cm-1": 10, "speed_km_per_s": 1.9, "lifetime_ps": 460, "percent_of_heat": 2.2}, {"branch": 3, "at": "q = (1/19, 0, 1/11)", "equivalent_wavevectors": 6, "frequency_cm-1": 20, "speed_km_per_s": 3.2, "lifetime_ps": 160, "percent_of_heat": 2.1}, {"branch": 2, "at": "q = (1/19, 0, 1/11)", "equivalent_wavevectors": 6, "frequency_cm-1": 11, "speed_km_per_s": 1.9, "lifetime_ps": 400, "percent_of_heat": 1.9}, {"branch": 3, "at": "q = (0, 0, 1/11)", "equivalent_wavevectors": 2, "frequency_cm-1": 15, "speed_km_per_s": 3.8, "lifetime_ps": 190, "percent_of_heat": 1.4}], "heat_capacity_weighted_anharmonic_linewidth_percent_of_frequency": 1.4, "cubic_forces_at_classical_thermal_displacements_percent_of_harmonic": 24, "four_phonon_percent_of_heat_carrying_phonons_scattering": 25, "tunnelling_percent_of_conductivity": 1}, "structure": {"cell": {"a": 4.584, "c": 7.483}, "sites": [["Mg", "1a", 0, 0, 0], ["Cd", "1b", "1/3", "2/3", 0.4951], ["Te", "1a", 0, 0, 0.6266], ["Te", "1b", "1/3", "2/3", 0.1175]], "relaxed_in": "r²SCAN+rVV10", "starting_structure": "a calculated one from the Alexandria database"}, "ground_state": {"method": "r²SCAN+rVV10", "program": "dft", "energy_above_hull_meV_per_atom": 4, "magnetic_order": "none"}, "notes_on_the_results": {"notes": ["The conductivity would be 39% higher without four-phonon scattering, and 2% lower in the relaxation-time approximation.", "Our own correction for the longest sound waves, which phono3py's mesh samples poorly, gives 10% of the conductivity.", "By the fitted force constants, the lowest optical mode at Γ is 33 cm⁻¹, moving the atoms mostly perpendicular to c, with 69% of its kinetic energy on Te (51% on Te2 and 18% on Te1) and 21% on Cd; and the lowest mode of the waves that double the cell, at A, is 24 cm⁻¹, moving the atoms mostly perpendicular to c, with 50% of its kinetic energy on Te (50% on Te1) and 50% on Cd. Under 40 cm⁻¹ the fit can be off by tens of cm⁻¹, and can hide a weak instability.", "A separate calculation of its harmonic spectrum, by frozen waves, found no imaginary mode at its own wavevectors."]}, "run_times": {"this_property": ["Drawing of randomly displaced supercells: 1 s on 4 vCPUs (Intel Xeon).", "r²SCAN+rVV10 single point, 64 runs: from 8 s (28 atoms, 2×2×2 k-mesh) to 22 s (32 atoms, 2×2×2 k-mesh) on 16 vCPUs (AMD EPYC), summing to 14 min.", "r²SCAN+rVV10 single point, 90 runs: from 10 s (16 atoms, 2×2×2 k-mesh) to 28 s (32 atoms, 4 k-points) on 4 vCPUs (AMD EPYC), summing to 28 min.", "r²SCAN DFPT permittivity and Born charges with their ground state (4 atoms, 144 k-points, further k-points of its own for the field's response): 47 s on 4 vCPUs (AMD EPYC).", "phono3py and FourPhonon, phonon Boltzmann transport with three-phonon scattering and randomly sampled four-phonon processes, after a fit of force constants to given forces (4 atoms, 3,971 three-phonon q-points): 3.4 min on 16 vCPUs (Intel Xeon).", "Together these used 6.6 vCPU-hours."]}}